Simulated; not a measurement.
{"formula": "Y5CuSe4", "space_group": "C2/m", "property": "Bader charges", "method": {"name": "r²SCAN, with Bader's analysis of the density", "program": "our DFT code", "known_error": "In our tests on over 100 crystals, our DFT code's and VASP's mean charges of an element differed by 0.01 e in the median, and by about 0.3 e at most, in perchlorates, where our DFT code's match a calculation with all the electrons."}, "notes": ["Sites are numbered by element in the order of the structure's list, and are given only where an element's atoms differ by 0.05 e or more.", "A Bader charge is not an oxidation state: in a salt it's usually smaller, and in an alloy it also counts how the atoms share the space.", "Our own script averages the atoms' charges, and gives any maximum of the density on a bond between two like atoms of a non-metal or metalloid to those atoms.", "Electrons between the atoms, as in an electride, count as an atom's unless the density has a maximum there."], "values": {"mean_charges_e": {"Y": 1.7, "Cu": -2.21, "Se": -1.57}, "charges_of_unlike_sites_e": {"Y1": 1.77, "Y2": 1.7, "Y3": 1.67}, "mean_basin_volumes_Å3": {"Y": 16.3, "Cu": 31.4, "Se": 31.8}}, "structure": {"cell": {"a": 13.726, "b": 4, "c": 10.107, "beta": 120.14}, "sites": [["Y", "2a", 0, 0, 0], ["Y", "4i", 0.1907, 0, 0.7849], ["Y", "4i", 0.4068, 0, 0.5947], ["Cu", "2c", 0, 0, 0.5], ["Se", "4i", 0.1955, 0, 0.2993], ["Se", "4i", 0.3943, 0, 0.0892]], "relaxed_in": "r²SCAN", "starting_structure": "a calculated one from the Alexandria database"}, "ground_state": {"method": "r²SCAN", "program": "our DFT code", "energy_above_hull_meV_per_atom": 18, "magnetic_order": "none"}, "run_times": {"this_property": ["Our DFT code, r²SCAN single point with Bader charges (10 atoms, 400 k-points): 20 s on 16 vCPUs (AMD EPYC)."]}}